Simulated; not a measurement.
{"formula": "Sc2TiCo2", "space_group": "Immm", "property": "altermagnetism and spin splitting", "method": {"name": "r²SCAN", "program": "dft", "known_error": "Its classing of a given order agreed with a second analysis for all 137 antiferromagnets in our tests, so it is as sure as the calculated order and structure."}, "notes": ["In the calculated order, spins are parallel out to 2.29 Å, and opposed in half of the Co–Ti pairs at 2.39 Å and in all of the Co–Co pairs at 2.99 Å. The real crystal's pattern can be another.", "The remaining notes are on the crystal's structure and ground state.", "r²SCAN puts the magnetic metals Cr, Fe and Co too low in energy beside many of their compounds, so one that has been made can seem unstable, most of all where that element is among its competing phases."], "caution": "The crystal's structure or ground state is in some doubt; see the notes after the results.", "values": {"is_altermagnet": false, "largest_spin_moment_within_a_sphere_μB": 0.25}, "structure": {"cell": {"a": 3.724, "b": 5.275, "c": 8.343}, "sites": [["Sc", "4i", 0, 0, 0.2958], ["Ti", "2b", 0, 0.5, 0.5], ["Co", "4g", 0, 0.2834, 0]], "relaxed_in": "r²SCAN", "starting_structure": "a calculated one from the Alexandria database"}, "ground_state": {"method": "r²SCAN", "program": "dft", "energy_above_hull_meV_per_atom": 122, "magnetic_order": "antiferromagnetic", "kind_of_order_is_decided_in_this_method": false}, "notes_on_the_results": {"notes": ["It isn't an altermagnet, since a translation takes one spin's atoms to the other's, which makes the two spins' bands the same at every k-point. None of the orders that were searched is one.", "The remaining notes are on the crystal's structure and ground state.", "The magnetic order is undecided, since the lowest states are too close to rank with confidence. DFT often gives a metal weak moments that the real one lacks, so this one's may not be real."]}}